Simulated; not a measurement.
{"formula": "Mn3Sb(PO4)6", "space_group": "R3", "property": "magnetic ground state among collinear orders", "method": {"name": "r²SCAN+U (U = 1.7 eV on Mn)", "program": "dft", "known_error": "On oxides and halides with a U in our tests, it told rightly whether a magnet has a net moment or is an antiferromagnet in 158 of 184, missed measured ordered moments by 0.3 μB on average, and gave an order to 10 of 11 that really have none. Its competing phases and elements may have used any of our builds. Put on one zero, their energies agreed within 0.13 meV per atom in nine of ten, but about one magnetic run in fifty ended in another state."}, "notes": ["The moments are spins alone, and a site's is that within a sphere whose radius is about 0.4 of its atom's shortest bond.", "A label such as Mn1 counts that element's sites, in the structure's order.", "The values with spin–orbit coupling rest on a further run, with no atom moved and the spins started along c. All the others leave it out.", "The polarisation is averaged over about 0.1 eV."], "caution": "Some of these results are doubtful; see the notes after them.", "values": {"magnetic_order": "ferrimagnetic", "kind_of_order_is_decided_in_this_method": false, "net_moment_μB_per_formula_unit": 2.0, "magnetisation_T": 0.056, "site_moments_μB": {"Mn1": -2.52, "Mn2": 2.56, "Mn3": 2.62, "O3": -0.08, "O4": -0.04, "O6": -0.06, "O7": -0.06}, "spin_polarisation_at_fermi_level_percent": 94, "whole_band_gap_of_the_insulating_spin_eV": 2.37, "with_spin_orbit": {"sizes_of_spin_moments_μB": {"Mn": 2.57}, "net_spin_moment_μB_per_formula_unit": 2.0}, "without_it_on_the_same_k_points": {"sizes_of_spin_moments_μB": {"Mn": 2.57}, "net_spin_moment_μB_per_formula_unit": 2.0}, "list_of_orders": [{"order": "spins opposed in all of the Mn1–Mn2 pairs at 4.56 Å, all of the Mn2–Mn3 pairs at 4.76 Å and all of the Mn1–Mn2 pairs at 5.40 Å", "energy_meV_per_magnetic_atom": -11.2}, {"order": "spins opposed in none of the Mn1–Mn2 pairs at 4.56 Å, all of the Mn2–Mn3 pairs at 4.76 Å and none of the Mn1–Mn2 pairs at 5.40 Å", "energy_meV_per_magnetic_atom": -11.1}, {"order": "spins opposed in none of the Mn1–Mn2 pairs at 4.56 Å, 2/3 of the Mn2–Mn3 pairs at 4.76 Å and 2/3 of the Mn1–Mn2 pairs at 5.40 Å", "energy_meV_per_magnetic_atom": -5.6}, {"order": "the ground state's order (spins opposed in all of the Mn1–Mn2 pairs at 4.56 Å, none of the Mn2–Mn3 pairs at 4.76 Å and all of the Mn1–Mn2 pairs at 5.40 Å)", "energy_meV_per_magnetic_atom": -4.2}, {"order": "parallel spins", "energy_meV_per_magnetic_atom": 0}]}, "structure": {"cell": {"a": 8.128, "c": 21.679}, "sites": [["Mn", "3a", 0, 0, 0], ["Mn", "3a", 0, 0, 0.2101], ["Mn", "3a", 0, 0, 0.5077], ["Sb", "3a", 0, 0, 0.7183], ["P", "9b", 0.0012, 0.712, 0.6065], ["P", "9b", 0.0065, 0.2852, 0.1103], ["O", "9b", 0.0855, 0.866, 0.2591], ["O", "9b", -0.0331, 0.1716, 0.7727], ["O", "9b", 0.008, 0.1959, 0.0484], ["O", "9b", 0.087, 0.8696, 0.5575], ["O", "9b", 0.1395, 0.679, 0.3359], ["O", "9b", 0.2008, 0.4518, 0.8275], ["O", "9b", 0.1371, 0.6345, 0.6135], ["O", "9b", 0.2069, 0.4452, 0.1243]], "relaxed_in": "r²SCAN+U (U = 1.7 eV on Mn)", "starting_structure": "a calculated one from the Materials Project"}, "ground_state": {"method": "r²SCAN+U", "program": "dft", "energy_above_hull_meV_per_atom": 42}, "notes_on_the_results": {"notes": ["By their coarse meshes of k-points, the list's energies can be several meV off.", "The crystal's relaxation moved far from the starting structure.", "The magnetic order is undecided, since the lowest states are too close to rank with confidence. One of them has a net moment of 4.0 μB per formula unit, and the values are for another. Spins are opposed in all of the Mn1–Mn2 pairs at 4.55 Å and in none of the Mn2–Mn3 pairs at 4.76 Å.", "This is the lowest state found from 26 collinear starts. The list's distances and energies, per Mn, are from rougher runs with fewer k-points, on the structure relaxed from parallel spins. With the two compared states relaxed and with the full k-points, this state lies 5.0 meV per Mn below parallel spins. The order that is lowest in the list has no final run to set against this one, so the pattern of the opposed spins is in doubt. The list leaves out further states, from −5.4 up.", "The starting structure's symmetry leaves electrons in a partly filled degenerate level, so strains that split it were tried too, and led to this state. Parallel spins weren't found with the same distortion, so the small difference between the two may hold more than a coupling of the spins.", "The electrons with a U may settle in several states, and this is the lowest that a search found in this cell.", "The ground state's Fermi level lies less than 0.1 eV below a gap of about 2.1 eV, with 1 hole between them for every 34 atoms. A functional without exact exchange, or a high symmetry, can spread out a carrier that the real crystal traps. It is a half-metal, with its gap in the minority spin. The polarisation's average reaches an edge of that gap, so the polarisation isn't a half-metal's 100% in the other spin, and the crystal may only be near one.", "The crystal comes out as a metal with its U, which suits insulators: a U favours moments, and an order of charges or orbitals that would open a gap can be missed."]}}